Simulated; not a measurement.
{"formula": "Mg(OH)2", "space_group": "P-3m1", "property": "a first look at the phonon spectrum and its stability", "method": {"name": "harmonic phonons in a learned potential, starting from the crystal as relaxed in r²SCAN+rVV10", "program": "the learned potential PET-OMat", "settings": {"potential": "PET-OMat"}, "run_in": "PET-OMat", "by_quantity": ["standard entropy: PET-OMat, harmonic, on a structure that the potential relaxed and DFT didn't, at 298 K", "heat capacity: PET-OMat, harmonic, at constant volume, on a structure that the potential relaxed and DFT didn't, at 298 K", "highest phonon at Γ without LO–TO splitting: PET-OMat, harmonic, on a structure that the potential relaxed and DFT didn't"], "in_general": "The potential, and not DFT, relaxes the crystal. Force constants come from moving each atom in a supercell. A potential has no electric fields or spins, so the LO–TO splitting is missing. In PET-MAD, 14 of 217 non-magnetic crystals known at room temperature have imaginary modes, and nine in ten of the stable ones' entropies lie within 8% of measured ones (CRC Handbook; Robie and Hemingway, 1995). The potential gives the forces, and no DFT is run. Our own scripts relax the crystal, and find the force constants and frequencies at the calculated wavevectors. phonopy interpolates, and the scripts sum over its modes.", "caveats": ["The potential has no electric fields, so a polar insulator's LO–TO splitting is missing, and the top of its spectrum may be too low. PET-OMat learned no dispersion forces, so the low modes that move whole layers, chains or molecules are unsure."]}, "notes": ["Dispersion: every mode's frequency in cm⁻¹ along three lines from Γ, in the reciprocal axes of the conventional cell, up to the wave that doubles the primitive cell. A point with * is interpolated. On a superlattice under 10 Å across, a low mode with * can be off by half or more, as one was in HfVGe."], "values": {"has_no_imaginary_phonon_by_a_learned_potential": true, "lowest_optical_phonon_at_Γ_(negative_if_imaginary)_by_a_learned_potential_in_cm⁻¹": 268, "highest_phonon_at_Γ_without_the_LO_shift_by_a_learned_potential_in_cm⁻¹": 3775, "lowest_phonon_among_the_waves_that_double_the_cell_(negative_if_imaginary)_by_a_learned_potential_in_cm⁻¹": 70, "most_imaginary_phonon_(negative_or_0_if_there_is_none)_by_a_learned_potential_in_cm⁻¹": 0, "top_of_the_phonon_spectrum_by_a_learned_potential_in_cm⁻¹": 3780, "mean_phonon_frequency_by_a_learned_potential_in_cm⁻¹": 865, "ratio_of_the_lowest_phonon_gap's_upper_edge_to_its_lower_(1_if_there_is_no_gap)_by_a_learned_potential": 3.89, "zero-point_energy_by_a_learned_potential_in_meV_per_atom": 160.9, "vibrational_entropy_at_298_K_by_a_learned_potential_in_J/(K·mol_of_atoms)": 13.1, "harmonic_heat_capacity_at_298_K_by_a_learned_potential_in_J/(K·mol_of_atoms)": 15.4}, "structure": {"cell": {"a": 3.134, "c": 4.612}, "sites": [["Mg", "1a", 0, 0, 0], ["O", "2d", "1/3", "2/3", 0.2249], ["H", "2d", "1/3", "2/3", 0.4333]], "relaxed_in": "r²SCAN+rVV10", "starting_structure": "a measured one from the Crystallography Open Database"}, "notes_on_the_results": {"notes": ["Harmonic phonons in the learned potential PET-OMat, which learned PBE, from moving each atom in a supercell at least 9 Å across. The potential itself relaxed the crystal, to 8.47 Å³ per atom, and every value here is for that structure, which DFT didn't relax. The potential has no electric fields, so a polar insulator's LO–TO splitting is missing, and the top of its spectrum may be too low. PET-OMat learned no dispersion forces, so the low modes that move whole layers, chains or molecules are unsure.", "Stability: no mode is imaginary at the wavevectors that were calculated, and the interpolation finds none between them, though it can miss a weak instability to a uniform strain.", "At Γ the optical modes are at 268 (×2), 352 (×2), 431, 449 (×2), 470, 772 (×2), 3724 and 3775 cm⁻¹. The whole spectrum's top is 3780 cm⁻¹.", "On the zone's boundary, where a wave doubles the cell, the lowest mode at each point is 70 cm⁻¹ at A, 188 cm⁻¹ at M and 191 cm⁻¹ at L. The softest has 54% of its kinetic energy on O and 45% on Mg, and moves the atoms mostly perpendicular to c.", "Branches, with each element's share of their kinetic energy: 13 from 0 to 957 cm⁻¹ (45% O, 32% H, 23% Mg); 2 from 3724 to 3780 cm⁻¹ (94% H). The gap between them is 2767 cm⁻¹ wide, and the frequency of its upper edge is 3.89 times that of its lower edge.", "The mean frequency is 865 cm⁻¹. By element it is 311 for Mg, 393 for O and 1614 for H. At 298 K the root-mean-square displacement along one axis, averaged over all directions, is 0.090 Å for Mg, 0.095 Å for O and 0.193 Å for H. The displacements are rough, since they rest on long waves that slide layers, chains or molecules past one another.", "The zero-point energy is 160.9 meV per atom, and the vibrational free energy, with it, is 145 meV per atom at 298 K, 83 at 600 K and −46 at 1000 K. At 298 K the entropy is 13.1 and the heat capacity at constant volume 15.4 J/(K·mol of atoms), which is 62% of 3R. These leave out anharmonicity, thermal expansion and any part of the electrons or spins.", "Along (ζ, 0, 0), ζ = 0: 0 (×3), 268 (×2), 352 (×2), 431, 449 (×2), 470, 772 (×2), 3724, 3775; ζ = 1/8*: 49, 84, 124, 275, 290, 352, 376, 419, 435, 453, 536, 784, 790, 3726, 3772; ζ = 1/4*: 105, 149, 222, 279, 325, 351, 370, 407, 412, 443, 643, 825, 825, 3731, 3764; ζ = 3/8*: 159, 188, 256, 283, 336, 354, 355, 381, 401, 455, 653, 851, 871, 3736, 3756; ζ = 1/2: 188, 211, 230, 282, 334, 357, 369, 389, 406, 438, 639, 860, 883, 3739, 3753.", "Along (ζ, ζ, 0), ζ = 0: as above; ζ = 1/6: 110, 167, 245, 289, 308, 339, 386, 390, 429, 432, 672, 791, 874, 3733, 3761; ζ = 1/4*: 98, 237, 285, 288, 313, 333, 387, 394, 427, 427, 692, 766, 937, 3741, 3754; ζ = 1/3: 42, 279 (×2), 327, 338 (×2), 373, 405 (×2), 419, 717 (×2), 957, 3748 (×2); ζ = 1/2: 188, 211, 230, 282, 334, 357, 369, 389, 406, 438, 639, 860, 883, 3739, 3753.", "Along (0, 0, ζ), ζ = 0: as above; ζ = 1/8*: 27 (×2), 40, 267 (×2), 352 (×2), 425, 453 (×2), 492, 770 (×2), 3726, 3776; ζ = 1/4*: 50 (×2), 74, 264 (×2), 353 (×2), 424, 460 (×2), 529, 766 (×2), 3730, 3777; ζ = 3/8*: 65 (×2), 98, 261 (×2), 355 (×2), 430, 468 (×2), 559, 762 (×2), 3735, 3779; ζ = 1/2: 70 (×2), 106, 260 (×2), 355 (×2), 432, 471 (×2), 570, 760 (×2), 3736, 3780."]}, "run_times": {"this_calculation": ["The learned potential PET-OMat, relaxation, and finite-displacement phonons in a supercell (120 atoms, 30 displacements): 19 s on 4 vCPUs (AMD EPYC).", "phonopy, phonon spectrum and thermal properties from given force constants (5 atoms): 1 s on 4 vCPUs (Intel Xeon).", "phonopy, phonon dispersion from given force constants (5 atoms): 1 s on 4 vCPUs (Intel Xeon).", "Together these used 84 vCPU-seconds."]}}